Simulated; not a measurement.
{"formula": "BaGaSb", "space_group": "P3m1", "property": "spin–orbit splittings at the band edges", "method": {"name": "r²SCAN with spin–orbit coupling", "program": "dft", "known_error": "In our tests on 11 semiconductors with no atom heavier than tellurium, r²SCAN's split-off energies were typically 5% under the measured ones (in Carrier and Wei, arXiv:cond-mat/0403409), while its gaps are usually too narrow, and its spin splittings have had only one test against measurement (Sakano et al., arXiv:1205.3005)."}, "notes": ["The bands, and so the gap, were made self-consistent with spin–orbit coupling, with no atom moved.", "Coordinates of k are in the reciprocal axes of the conventional cell."], "caution": "The crystal's structure or ground state is in some doubt; see the notes after the results.", "values": {"r²SCAN_gap_without_the_coupling_eV": 0.29, "r²SCAN_gap_with_the_coupling_eV": 0.21, "valence_top_at": "near k = (0.08, 0.03, 0.39)", "conduction_bottom_at": "near k = (0, 0.01, 0.01)", "valence_spin_splitting_meV": 180, "conduction_spin_splitting_meV": 10, "conduction_spin_splitting_coefficient_α_eV_Å": 0.46}, "structure": {"cell": {"a": 4.557, "c": 5.302}, "sites": [["Ba", "1a", 0, 0, 0], ["Ga", "1b", "1/3", "2/3", 0.3628], ["Sb", "1c", "2/3", "1/3", 0.5585]], "relaxed_in": "r²SCAN+rVV10", "starting_structure": "a calculated one from the Alexandria database"}, "ground_state": {"method": "r²SCAN+rVV10", "program": "dft", "energy_above_hull_meV_per_atom": 60, "magnetic_order": "none"}, "notes_on_the_results": {"notes": ["Without the coupling, neither edge is a threefold level that lies clear of the other bands, so no split-off energy is given.", "Spins at the valence edge: the band's two branches lie 176 meV apart. The edge is a valley away from the k-points at which time reversal makes them meet, so it has no linear coefficient.", "Spins at the conduction edge: the band's two branches lie 10 meV apart. The edge lies 0.014 Å⁻¹ from Γ, where time reversal makes them meet, and 2.1 meV lower than the band there. Near Γ they part by 2αk, with a linear coefficient α of 0.46 eV Å across [0 0 1] and next to nothing along it. The spins circle round the point at right angles to k, in Rashba's pattern. Their component along any one axis makes up at most 50% of their squared length, with each direction of k weighted by its splitting squared. Rashba's pattern makes up 100% of the spins' squared length, with the same weights.", "The remaining notes are on the crystal's structure and ground state.", "In r²SCAN+rVV10, a gap as narrow as this crystal's is often half the real one, or less."]}, "run_times": {"this_property": ["r²SCAN single point, 2 runs (3 atoms): 7 s (5×5×5 k-mesh) and 11 s (448 k-points) on 4 vCPUs (AMD EPYC).", "r²SCAN single point with band energies, 6 runs (3 atoms, 288 k-points): from 9 s (bands at 15 k-points) to 20 s (bands at 132 k-points) on 4 vCPUs (AMD EPYC), summing to 72 s.", "r²SCAN+SOC single point with band energies (3 atoms, 144 k-points, with a search for the band edges over many further k-points): 25 s on 4 vCPUs (AMD EPYC).", "Together these used 7.7 vCPU-minutes."]}}